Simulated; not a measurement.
{"formula": "YNbFe10", "space_group": "Pmmm", "property": "magnetic ground state among collinear orders", "method": {"name": "r²SCAN", "program": "dft", "known_error": "On metals of V to Ni other than oxides and halides in our tests, it told rightly whether a magnet has a net moment or is an antiferromagnet in 82 of 96, made strong magnets' net moments 14% too large on average, and gave moments to 13 of 22 that have no magnetic order. Its competing phases and elements may have used any of our builds. Put on one zero, their energies agreed within 0.13 meV per atom in nine of ten, but about one magnetic run in fifty ended in another state."}, "notes": ["The moments are spins alone, and a site's is that within a sphere whose radius is about 0.4 of its atom's shortest bond.", "A label such as Fe1 counts that element's sites, in the structure's order.", "Moments that are too large can reverse the polarisation's sign, as they do in iron.", "r²SCAN puts the magnetic metals Cr, Fe and Co too low in energy beside many of their compounds, so one that has been made can seem unstable, most of all where that element is among its competing phases.", "In our tests r²SCAN made most magnetic metals' net moments too large, a few by over half. A weak moment can be several times too large, and even a large one may not be real."], "caution": "Some of these results are doubtful; see the notes after them.", "structure": {"cell": {"a": 3.991, "b": 4.931, "c": 8.558}, "sites": [["Y", "1a", 0, 0, 0], ["Nb", "1g", 0, 0.5, 0.5], ["Fe", "1d", 0.5, 0, 0.5], ["Fe", "1f", 0.5, 0.5, 0], ["Fe", "2q", 0, 0, 0.3404], ["Fe", "2r", 0, 0.5, 0.1779], ["Fe", "4v", 0.5, 0.2523, 0.2565]], "relaxed_in": "r²SCAN", "starting_structure": "a calculated one from the Alexandria database"}, "values": {"magnetic_order": "ferrimagnetic", "kind_of_order_is_decided_in_this_method": true, "net_moment_μB_per_formula_unit": 22.96, "magnetisation_T": 1.59, "site_moments_μB": {"Y": -0.33, "Nb": -1.0, "Fe1": 2.64, "Fe2": 2.76, "Fe3": 2.6, "Fe4": 2.63, "Fe5": 2.66}, "spin_polarisation_at_fermi_level_percent": -44, "list_of_orders": [{"order": "the ground state's order (spins opposed in none of the Fe1–Fe3 pairs at 2.42 Å, none of the Fe1–Fe5 pairs at 2.43 Å, none of the Fe4–Fe5 pairs at 2.43 Å, none of the Fe2–Fe4 pairs at 2.51 Å, all of the Fe4–Nb pairs at 2.76 Å and none of the Fe1–Fe2 pairs at 4.94 Å)", "energy_meV_per_magnetic_atom": 0}, {"order": "spins opposed in none of the Fe1–Fe3 pairs at 2.42 Å, none of the Fe1–Fe5 pairs at 2.43 Å, none of the Fe4–Fe5 pairs at 2.43 Å, all of the Fe2–Fe4 pairs at 2.51 Å, all of the Fe4–Nb pairs at 2.76 Å and all of the Fe1–Fe2 pairs at 4.94 Å", "energy_meV_per_magnetic_atom": 95}, {"order": "spins opposed in all of the Fe1–Fe3 pairs at 2.42 Å, all of the Fe1–Fe5 pairs at 2.43 Å, none of the Fe4–Fe5 pairs at 2.43 Å, none of the Fe2–Fe4 pairs at 2.51 Å, all of the Fe4–Nb pairs at 2.76 Å and all of the Fe1–Fe2 pairs at 4.94 Å", "energy_meV_per_magnetic_atom": 104}]}, "ground_state": {"method": "r²SCAN", "program": "dft", "energy_above_hull_meV_per_atom": 120}, "notes_on_the_results": {"notes": ["By their coarse meshes of k-points, the list's energies can be several meV off.", "The polarisation is averaged over about 0.1 eV, and is negative since it favours the minority spin.", "This is the lowest state found from 85 collinear starts. The list's distances and energies, per Fe, are from rougher runs with fewer k-points, on the structure relaxed from parallel spins. Some spins of a parallel start turned over by themselves, so there is no relaxed parallel state to compare with. The list leaves out further states, from +106 up."]}}